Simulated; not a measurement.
{"formula": "AgAlO2", "space_group": "Pna2_1", "property": "Pockels effect", "method": {"name": "r²SCAN perturbation theory for χ⁽²⁾, the Raman tensors, the Born charges and the vibrations at Γ, in a clamped cell at 0 K and at low optical frequency", "program": "The DFT code, with our own scripts for combining those by Veithen, Gonze and Ghosez's formula", "known_error": "In our tests on three crystals whose gaps in r²SCAN are under 1.5 eV, CdSe's r was 0.9 times the measured one, GaAs's 1.4 times, and CuCl's had the wrong sign."}, "notes": ["r is in Voigt's notation, with x, y and z along a, b and c. Symmetry gives the entries that aren't listed, and all change sign in the inverted crystal.", "Each largest value is over all polarisations of the light and directions of the field. The field's sense, which isn't given, is the one that makes r positive, and its parts' signs follow that.", "A field E changes the refractive index n by −n³rE/2.", "The remaining notes are on the crystal's structure and ground state.", "A real form can lie above another if it is made at high pressure or temperature. DFT can also misrank two forms, as r²SCAN puts rutile above anatase, and hcp Co above bcc.", "r²SCAN puts Cu's and Ag's filled d levels too high, so such a compound's gap is typically 0.8 to 1.5 eV too narrow, and can close."], "values": {"largest_r_pm_per_V": 5.28, "largest_n3r_pm_per_V": 40.6, "largest_n3r_over_the_permittivity_along_the_field_pm_per_V": 4.45, "of_the_largest_r": {"light_polarised": "along c", "field": "along c", "electrons_part_pm_per_V": 3.44, "ions_part_pm_per_V": 1.83, "clamped_permittivity_along_the_field": 9.12, "vibrations_that_give_most": [{"frequency_cm-1": 130, "part_pm_per_V": 1.5, "kinetic_energy": "37% on O, 33% on Ag and 31% on Al"}]}, "r_pm_per_V": {"r33": 5.28, "r23": -2.16, "r42": -1.5, "r51": -0.92, "r13": -0.49}, "electrons_parts_pm_per_V": {"r33": 3.44, "r23": -0.91, "r42": -0.9, "r51": -0.68, "r13": -0.69}, "ions_parts_pm_per_V": {"r33": 1.83, "r23": -1.25, "r42": -0.6, "r51": -0.24, "r13": 0.2}, "refractive_indices_for_light_polarised": {"along a": 1.957, "along b": 1.959, "along c": 1.973}}, "structure": {"cell": {"a": 5.395, "b": 6.97, "c": 5.417}, "sites": [["Ag", "4a", 0.053, 0.135, 0], ["Al", "4a", 0.0643, 0.6245, -0.0002], ["O", "4a", 0.0313, 0.5682, 0.3145], ["O", "4a", 0.1217, 0.1735, 0.4355]], "relaxed_in": "r²SCAN", "starting_structure": "a measured one from the Crystallography Open Database"}, "ground_state": {"method": "r²SCAN", "program": "dft", "energy_above_hull_meV_per_atom": 83, "magnetic_order": "none"}, "notes_on_the_results": {"notes": ["The electrons' response keeps r²SCAN's own gap, which is about 1.3 eV on its k-mesh, though a mesh can miss the band edges. The cell is clamped, as above its acoustic resonances, so the part that a piezoelectric strain adds is left out.", "The product n³r is largest for about the same light and field as r.", "The ratio of n³r to the clamped permittivity along the field is largest for about the same light and field as r.", "The remaining notes are on the crystal's structure and ground state.", "The crystal lies 83 meV per atom above another structure of this formula, a measured one (COD 1509232) in space group P6_3/mmc."]}, "run_times": {"this_property": ["r²SCAN DFPT Raman tensors and χ⁽²⁾ with their ground state (16 atoms, 100 k-points, 180-point k-mesh for the density and further k-points of its own for the field's response): 3.3 min on 16 vCPUs (AMD EPYC).", "r²SCAN DFPT Γ-point phonons, permittivity and Born charges with their ground state (16 atoms, 96 k-points, further k-points of its own for the field's response): 84 s on 16 vCPUs (AMD EPYC).", "Together these used 75 vCPU-minutes."]}}